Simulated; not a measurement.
{"formula": "Bi2CdS4", "space_group": "C2/m", "property": "relaxed structure and ground state", "method": {"name": "revPBE+D3", "program": "dft", "in_general": "The crystal is relaxed with density functional theory in a plane-wave PAW code, using revPBE+D3, with spin. That is revPBE, a GGA functional, with the D3(BJ) correction for dispersion forces. DFT starts from a learned potential's guess (PET-MAD or PET-OMat) where that lies near the starting structure, and from the starting structure too where the guess goes far. A few collinear magnetic orders are tried wherever a moment survives, and the relaxation keeps the starting symmetry unless such an order lowers it. All this is at 0 K, for perfectly ordered crystals, without zero-point energy, spin–orbit coupling or a Hubbard U.", "caveats": ["Spin–orbit coupling, which is left out, may narrow or close this gap. In our tests on 266 insulators with bismuth, pooled over methods from PBE and r²SCAN to hybrids and G₀W₀, it took 0.45 eV off the gap in the median, and up to 1.7."]}, "structure": {"cell": {"a": 12.905, "b": 3.953, "c": 14.41, "beta": 117.15}, "sites": [["Bi", "4i", 0.2119, 0, 0.367], ["Bi", "4i", 0.3469, 0, 0.1477], ["Cd", "2a", 0, 0, 0], ["Cd", "2c", 0, 0, 0.5], ["S", "4i", 0.0076, 0, 0.1785], ["S", "4i", 0.1774, 0, 0.6867], ["S", "4i", 0.3331, 0, 0.9564], ["S", "4i", 0.3994, 0, 0.5654]], "relaxed_in": "revPBE+D3", "starting_structure": "a calculated one from the Open Quantum Materials Database", "before_relaxation": {"space_group": "C2/m", "cell": {"a": 13.383, "b": 4.022, "c": 14.665, "beta": 116.51}, "sites": [["Bi", "4i", 0.2178, 0, 0.3686], ["Bi", "4i", 0.3482, 0, 0.1395], ["Cd", "2a", 0, 0, 0], ["Cd", "2c", 0, 0, 0.5], ["S", "4i", 0.0026, 0, 0.1753], ["S", "4i", 0.1722, 0, 0.6798], ["S", "4i", 0.332, 0, 0.9537], ["S", "4i", 0.389, 0, 0.5576]]}}, "values": {"volume_Å3_per_atom": 23.36, "density_g_per_cm3": 6.69, "formation_energy_eV_per_atom": -0.529, "band_gap_eV": 1.28, "least_direct_gap_eV": 1.38, "magnetic_order": "none"}, "notes_on_the_results": {"notes": ["Relaxed Bi₂CdS₄: space group C2/m, 14 atoms in the primitive cell, 23.36 Å³ per atom, 6.69 g/cm³", "Neighbours: Bi1 has 6 S at 2.75 to 2.86 Å [BiS₆ octahedron, angles 86 to 96°]. Bi2 has 7 S at 2.68 to 3.22 Å. Cd1 and Cd2 have 6 S at 2.53 to 2.78 Å [CdS₆ octahedron, angles 84 to 96°]. S1 has 1 Cd at 2.53 Å and 3 Bi (2 at 2.75 and 1 at 2.79 Å). S2 has 1 Cd at 2.62 Å and 4 Bi (2 at 2.75 and 2 at 3.22 Å). S3 and S4 have 3 Bi at 2.68 to 2.89 Å and 2 Cd at 2.76 to 2.78 Å. The shortest Bi–Cd distance is 3.86 Å, Bi–Bi 3.95 Å and Cd–Cd 3.95 Å.", "Formation energy: −0.529 eV per atom, from rhombohedral Bi (space group R-3m), hcp Cd (space group P6_3/mmc) and orthorhombic S₈ (space group Fddd).", "Magnetism: no moments survive from a start with parallel spins.", "Band gap (revPBE+D3): 1.28 eV, indirect, from a point near k = (0, 0.33, 0) to a point near k = (0.71, 0, 0.02). The least direct gap is 1.38 eV, at a point near k = (0.71, 0, −0.07). Spin–orbit coupling, which is left out, may narrow or close this gap. In our tests on 266 insulators with bismuth, pooled over methods from PBE and r²SCAN to hybrids and G₀W₀, it took 0.45 eV off the gap in the median, and up to 1.7. Here k is in the reciprocal axes of the conventional cell."]}, "run_times": {"this_calculation": ["The learned potential PET-MAD, first guess at the structure, which DFT may not use (14 atoms): 14 s on 4 vCPUs (AMD EPYC).", "revPBE+D3 single point, 2 runs (14 atoms): 7 s (36 k-points, spin-polarised) and 21 s (144 k-points) on 4 vCPUs.", "revPBE+D3 relaxation (14 atoms, 36 k-points, 9 steps): 26 s on 4 vCPUs (Intel Xeon).", "revPBE+D3 single point with band energies (14 atoms, 36 k-points, bands at 100 k-points): 13 s on 16 vCPUs (AMD EPYC).", "revPBE+D3 single point with band energies, 3 runs (14 atoms, 36 k-points): from 7 s (bands at 20 k-points) to 14 s (bands at 75 k-points) on 4 vCPUs (AMD EPYC), summing to 30 s.", "s-dftd3, D3 dispersion energies at several volumes (14 atoms): 1 s on 4 vCPUs (AMD EPYC).", "Together these used 10 vCPU-minutes."]}}